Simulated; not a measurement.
{"material": "amorphous Sn₅₄Mg₂₆Ga₂₀ oxide", "nominal_atomic_percent": {"Ga": 7.58, "Mg": 9.85, "O": 62.12, "Sn": 20.45}, "how_its_cells_were_made": "The learned potential PET-MAD-S 1.6 cooled 6 melts of about 102 atoms (starting temperature 3300 to 3600 K) at 72 to 79 K/ps, with its pressure corrected to DFT's, to 45% of their starting temperature, and then to 300 K in a few ps. VASP, in r²SCAN+rVV10 without spin, then relaxed each glass's atoms and volume at 0 K. Springs kept the hot anions from pairing. So fast a quench leaves more disorder than a real glass has, and the composition may really crystallise or unmix.", "cells": 6, "density": {"method": "The volume that VASP's r²SCAN+rVV10 gave after the learned potential's quench.", "known_error": "It was 4% from the measured density (root mean square) in 45 oxide glasses and dense films.", "g_per_cm3": 5.68}, "thermal_conductivity": {"method": "Calculated by the harmonic theory of Allen and Feldman, in r²SCAN+rVV10 without spin, by our plane-wave PAW DFT code. That relaxed each cell's atoms again at its volume, to 0.003 eV/Å, and found its force constants by perturbation theory, at 500 eV and Γ. They were interpolated to 4×4×4 wavevectors, with the long-ranged forces of the Born charges. A mode's diffusivity sums its couplings to the others by the heat flux, and we gave that sum's delta function a Gaussian's standard deviation of 1.1 to 1.2 meV, which is four spacings of the lower half of the modes. The modes have Bose–Einstein statistics, and the structure is frozen at every temperature. Anharmonicity, the long free paths of sound waves, any electrons' heat and a film's interfaces are left out.", "known_error": "It usually reads low, and it failed its check on films. For about 55 bulk oxide glasses at room temperature, it gave a median 0.8 of the measured value, and 0.65 to 1.1 for eight in ten. About a quarter of those were measured as diffusivities, which we multiplied by our own heat capacities. For 19 oxide and nitride films the median was 0.8 too, but that range was 0.5 to 1.6, and it predicted the changes between one laboratory's films no better than assuming none. In–Zn and In–Ga–Zn oxides read 0.45 to 0.75, and no oxide of Hf or Zr could be checked. Other temperatures are nearly unchecked, and the cold values can be much lower still, as Si₃N₄'s was at 100 K.", "numerical_tests": "In tests on three to fourteen oxide cells each, other k-points, a higher cutoff or HSE06 moved the value at 300 K by under 2%. Twice the atoms moved Al₂O₃'s by 2%, and SiO₂'s by −1 ± 8%. VASP's force constants, with our own sum, agreed within 3% in two cells.", "at_300_k_w_per_m_k": 0.868, "its_standard_error_over_the_cells": 0.005, "by_cell_at_300_k_w_per_m_k": {"1": 0.873, "2": 0.872, "3": 0.882, "4": 0.866, "5": 0.868, "6": 0.844}, "thermal_diffusivity_at_300_k_mm2_per_s": 0.343, "by_temperature_w_per_m_k": {"100 K": 0.446, "150 K": 0.612, "200 K": 0.729, "250 K": 0.81, "300 K": 0.868, "400 K": 0.938, "500 K": 0.977, "600 K": 1.0}}, "minimum_thermal_conductivity": {"method": "Cahill and Pohl's formula, for comparison, with the speeds of sound from Voigt's averages of VASP's r²SCAN+rVV10 elastic constants. For those a learned potential proposed how the ions follow a strain.", "known_error": "For about 75 oxides and nitrides, the value at 300 K was a median 1.0 times the measured one, and 0.7 to 1.6 for eight in ten. Such cells' Young's moduli average about a fifth under the measured ones, so the speeds are probably a tenth low.", "longitudinal_and_transverse_speeds_km_per_s": [5.45, 2.85], "at_300_k_w_per_m_k": 1.0, "at_high_temperature_w_per_m_k": 1.2}, "thermodynamics": {"method": "Our harmonic sums over the same r²SCAN+rVV10 modes of our DFT code, at constant volume.", "known_error": "They weren't checked against measurements. They leave out anharmonicity, expansion, the glass transition and the configurational entropy.", "heat_capacity_j_per_g_k": {"100 K": 0.175, "150 K": 0.27, "200 K": 0.346, "250 K": 0.403, "300 K": 0.445, "400 K": 0.498, "500 K": 0.528, "600 K": 0.547}, "vibrational_entropy_at_300_k_j_per_k_and_mole_of_atoms": 18.9, "zero_point_energy_mev_per_atom": 69.9}, "vibrations": {"method": "Our sums over the same harmonic r²SCAN+rVV10 modes and Allen–Feldman diffusivities of our DFT code, with the cells pooled. A participation ratio is 1 where all atoms share a mode's energy equally.", "known_error": "They weren't checked against measurements. In four cells of various glasses, VASP's wavenumbers agreed within about 5 cm⁻¹ (root mean square). So small a cell describes the lowest band poorly, and overstates a localised mode's participation ratio.", "columns": ["per cent of the modes", "their mean diffusivity in mm²/s", "per cent of the conductivity at 300 K", "their mean participation ratio at Γ", "per cent of the infrared intensity at Γ, by the Born charges of every cell"], "by_wavenumber_per_cm": {"0 to 50": [1.1, 1.185, 5.3, 0.17, 0.2], "50 to 100": [6.0, 0.593, 13.7, 0.26, 1.0], "100 to 150": [9.1, 0.456, 15.8, 0.31, 1.9], "150 to 200": [9.2, 0.398, 13.5, 0.37, 3.3], "200 to 250": [9.1, 0.366, 11.7, 0.41, 6.5], "250 to 300": [8.3, 0.321, 9.0, 0.4, 7.2], "300 to 350": [7.2, 0.268, 6.2, 0.36, 8.3], "350 to 400": [6.9, 0.236, 4.9, 0.32, 9.3], "400 to 450": [6.3, 0.232, 4.1, 0.3, 10.6], "450 to 500": [6.1, 0.237, 3.7, 0.28, 11.2], "500 to 550": [6.5, 0.242, 3.7, 0.27, 12.9], "550 to 600": [6.0, 0.247, 3.2, 0.27, 9.5], "600 to 650": [5.2, 0.226, 2.3, 0.23, 7.0], "650 to 700": [4.8, 0.2, 1.7, 0.18, 4.9], "700 to 750": [4.0, 0.16, 1.0, 0.14, 3.2], "750 to 800": [3.0, 0.081, 0.3, 0.07, 2.1], "800 to 850": [1.0, 0.036, 0.0, 0.03, 0.8], "900 to 950": [0.1, 0.013, 0.0, 0.01, 0.1]}}, "dielectric_response": {"method": "Perturbation theory in r²SCAN+rVV10 by our DFT code, on a shifted 2×2×2 mesh, with the ions' part from the harmonic modes at Γ. One soft mode can dominate that part in a cell, so these are medians over every cell.", "known_error": "These weren't themselves checked against measurements. In 356 oxide cells both constants were a median 2% above those of a method in VASP, whose static constant erred by about 25% against measured oxides. That one was 1.6 to 1.8 times too high for five of nine films with much La or Zr, and only 0.4 to 0.6 of the four highest measured constants, those of Nb₂O₅, SrTa₂O₆, LaLuO₃ and a bismuth borate.", "electronic_dielectric_constant": 3.85, "static_dielectric_constant": 13.8, "mean_born_charges_e": {"Ga": 2.98, "Mg": 2.15, "O": -2.01, "Sn": 3.97}}, "run_times": ["r²SCAN+rVV10 relaxation, perturbation theory with a field and Allen–Feldman sums in our DFT code, 6 runs (98 to 103 atoms): 513 to 750 s each on 16 vCPUs (AMD EPYC)."]}